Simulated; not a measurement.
{"formula": "KGaCr2O8", "space_group": "P-3", "property": "spin–orbit splittings at the band edges", "method": {"name": "r²SCAN with spin–orbit coupling", "program": "dft", "known_error": "In our tests on 11 semiconductors with no atom heavier than tellurium, r²SCAN's split-off energies were typically 5% under the measured ones (in Carrier and Wei, arXiv:cond-mat/0403409), while its gaps are usually too narrow, and its spin splittings have had only one test against measurement (Sakano et al., arXiv:1205.3005)."}, "notes": ["The bands, and so the gap, were made self-consistent with spin–orbit coupling, with no atom moved.", "The crystal has an inversion, which with time reversal keeps every level twofold, so no band's spins are split.", "Coordinates of k are in the reciprocal axes of the conventional cell.", "The remaining notes are on the crystal's structure and ground state.", "In a chromate or an alkali metal's vanadate, the gap in r²SCAN can be too wide, as four were by 15 to 23% in our tests."], "structure": {"cell": {"a": 5.146, "c": 7.417}, "sites": [["K", "1a", 0, 0, 0], ["Ga", "1b", 0, 0, 0.5], ["Cr", "2d", "1/3", "2/3", 0.2726], ["O", "2d", "1/3", "2/3", 0.0573], ["O", "6g", 0.0694, 0.3323, 0.3421]], "relaxed_in": "r²SCAN", "starting_structure": "a calculated one from the Alexandria database"}, "values": {"r²SCAN_gap_without_the_coupling_eV": 2.77, "r²SCAN_gap_with_the_coupling_eV": 2.76, "valence_top_at": "A", "conduction_bottom_at": "near k = (0.67, −0.33, 0.17)", "valence_spin_splitting_meV": 0, "valence_spin_splitting_coefficient_α_eV_Å": 0, "conduction_spin_splitting_meV": 0, "conduction_spin_splitting_coefficient_α_eV_Å": 0}, "ground_state": {"method": "r²SCAN", "program": "dft", "energy_above_hull_meV_per_atom": 6, "magnetic_order": "none"}, "notes_on_the_results": {"notes": ["Without the coupling, neither edge is a threefold level that lies clear of the other bands, so no split-off energy is given.", "The remaining notes are on the crystal's structure and ground state.", "The crystal lies 6 meV per atom above another structure of this formula, one from our own calculations in space group C2/m."]}, "run_times": {"this_property": ["r²SCAN+SOC single point with band energies (12 atoms, 75 k-points, with a search for the band edges over many further k-points): 9 s on 16 vCPUs (Intel Xeon)."]}}